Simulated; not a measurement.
{"material": "amorphous Ge₄₃Si₂₀Se₃₇", "family": "selector and phase-change alloys", "design": {"base": "Ge", "second": "Si", "second_percent": 20, "third": "Se", "third_percent": 37, "fourth": null, "fourth_percent": 0}, "nominal_atomic_percent": {"Ge": 43.0, "Se": 37.0, "Si": 20.0}, "method": "One cell of this glass, which learned potentials quenched from the melt and DFT then relaxed. One cell's values scatter about the glass's. The melts were cooled under a load, which was chosen to bring six trial glasses near their measured densities. So fast a quench leaves more disorder than a real glass has, and the composition may really crystallise or unmix. VASP then calculated the cells in r²SCAN+rVV10 at one k-point, without spin. A cell counts as relaxed if no force is over 0.15 eV/Å. A learned potential proposes how the ions follow a strain or a field, and directions in which it slides are pinned. That can leave one cell's modulus a fifth too high. The moduli are Voigt's averages, an upper bound. Neighbours are counted within 0.4 Å of the sum of their covalent radii but not across four-membered rings, and their means are over the atoms. The mean bond length averages each kind of bond's median. The formation energy is from the elements' crystals and molecules, whose runs had their own cutoff and k-meshes, with no correction. The electrons' responses are plain r²SCAN's. The spectrum is of independent electrons on a finer mesh, with the empty bands raised by HSE06's shift. Tauc's line is fitted where α is 100,000 to 400,000 per cm. The index is at 1550 nm, from that spectrum alone. The index leaves out the defects' absorption, below the Tauc gap or under 0.25 eV in r²SCAN. A nearly gapless cell's index can be a fifth from the others'.", "check_against_measurements": {"summary": "Against measurements on chalcogenide films and glasses, this method's mean error, and its root-mean-square error in a change, were: density 3% low and 4% (32 cases, and 1 with no value); Young's modulus 14% low and 20% (32 cases); index 7% high and 11% (18 cases); dielectric constant κ 4% high and 24% (8 cases, and 2 with no value); Tauc gap 22% low and 29% (27 cases). Over amorphous materials of all sorts, they were 1% high and 2% for 50 bond lengths, and 1% high and 13% for 53 coordination numbers. Between like materials the Tauc gap did no better than predicting no change. There were too few cases to judge dielectric constant κ. No formation energy or thermal conductivity was compared.", "properties": {"density": {"bar": "met", "least_change_taken_as_resolved": "10%"}, "Young's modulus": {"bar": "missed, with an error in a change of 20%, against a bar of 13% and 44% for predicting no change", "least_change_taken_as_resolved": "22%"}, "refractive index": {"bar": "missed, with an error in a change of 11%, against a bar of 3.5% and 22% for predicting no change", "least_change_taken_as_resolved": "13%"}, "mean bond length": {"bar": "missed, with an error in a change of 2.7% among films, against a bar of 2% and 22% for predicting no change", "least_change_taken_as_resolved": "4%"}, "mean coordination number": {"bar": "missed, with an error in a change of 13% (15% among films), against a bar of 10% and 69% for predicting no change", "least_change_taken_as_resolved": "17%"}}, "failed": {"Tauc gap, between like materials": "an error in a change of 29%, against a bar of 9% and 24% for predicting no change"}}, "atoms_in_the_cell": {"Ge": 43, "Se": 37, "Si": 20}, "density_g_per_cm3": 4.256, "youngs_modulus_gpa": 39.101, "mean_coordination": 3.3, "mean_bond_length_angstrom": 2.42, "formation_energy_ev_per_atom": -0.061, "bulk_modulus_gpa": 25.709, "shear_modulus_gpa": 15.684, "failures": [], "structure_from_the_learned_potential": {"cubic_cell_side_angstrom": 13.778, "positions_angstrom": {"Ge": [[9.645, 8.86, 1.587], [11.188, 7.007, 2.119], [3.033, 12.699, 3.172], [1.911, 6.594, 12.06], [4.603, 13.629, 8.842], [8.803, 7.923, 13.293], [0.157, 12.555, 10.134], [5.317, 11.082, 5.889], [12.686, 9.202, 12.64], [1.457, 11.834, 1.533], [6.741, 6.829, 0.059], [2.856, 13.673, 12.229], [1.107, 3.224, 2.789], [11.042, 10.966, 1.664], [4.861, 0.427, 2.427], [2.393, 11.423, 13.066], [0.142, 4.436, 0.829], [2.689, 8.864, 3.532], [4.183, 9.762, 12.717], [4.269, 10.708, 3.726], [0.523, 9.79, 2.691], [6.675, 12.375, 12.531], [5.707, 8.515, 6.346], [11.801, 4.522, 5.201], [3.665, 4.856, 12.228], [2.123, 0.218, 9.87], [11.474, 5.042, 0.553], [4.281, 4.25, 0.754], [6.863, 7.371, 4.455], [1.234, 13.468, 4.698], [6.978, 13.008, 5.523], [13.312, 8.13, 1.133], [1.886, 0.215, 7.051], [0.652, 10.555, 11.524], [3.292, 2.391, 1.962], [5.344, 7.948, 10.391], [6.675, 12.54, 1.276], [6.088, 10.273, 2.152], [1.418, 6.567, 0.696], [10.397, 6.249, 12.44], [3.548, 7.225, 1.969], [1.928, 1.415, 0.135], [5.192, 6.97, 8.217]], "Se": [[6.173, 11.124, 9.283], [1.02, 2.382, 9.485], [12.914, 9.911, 4.646], [7.378, 0.37, 7.681], [4.37, 3.212, 10.377], [0.019, 5.968, 10.738], [9.049, 10.115, 5.009], [6.045, 1.134, 4.419], [13.007, 5.172, 7.223], [1.007, 5.13, 4.332], [11.352, 11.137, 13.008], [10.338, 2.997, 13.602], [0.021, 0.042, 1.106], [11.888, 13.75, 10.413], [13.186, 11.637, 7.706], [6.701, 5.111, 8.108], [10.739, 7.49, 9.109], [8.72, 4.449, 3.1], [9.033, 12.722, 2.124], [9.736, 11.298, 8.366], [3.477, 11.977, 7.25], [8.475, 9.519, 11.554], [3.139, 7.881, 5.769], [8.545, 13.325, 11.269], [7.902, 2.898, 10.863], [5.168, 0.414, 12.08], [1.872, 9.606, 9.693], [0.601, 3.012, 12.761], [11.014, 6.974, 4.6], [6.47, 3.188, 0.596], [4.667, 4.401, 4.792], [9.546, 4.556, 6.627], [3.834, 1.859, 6.975], [11.03, 0.866, 6.984], [11.484, 1.269, 3.512], [2.559, 5.337, 7.887], [11.23, 3.632, 9.864]], "Si": [[9.075, 12.332, 4.432], [11.356, 12.904, 8.387], [7.915, 9.137, 3.222], [7.997, 12.52, 9.22], [9.777, 4.065, 11.633], [2.887, 5.526, 5.605], [6.263, 10.17, 11.412], [5.715, 6.09, 11.809], [6.865, 5.076, 1.765], [13.138, 12.063, 5.305], [13.751, 1.121, 3.257], [5.162, 8.535, 0.752], [11.988, 7.352, 11.114], [11.149, 13.376, 5.065], [11.091, 5.347, 8.358], [3.147, 8.375, 11.095], [8.872, 5.98, 4.796], [5.267, 5.984, 3.203], [2.895, 3.182, 8.553], [6.428, 4.5, 10.273]]}}, "structure_relaxed_by_dft": {"cubic_cell_side_angstrom": 13.711, "positions_angstrom": {"Ge": [[9.573, 8.83, 1.585], [11.14, 7.013, 2.087], [3.128, 12.834, 2.993], [1.928, 6.52, 11.981], [4.63, 13.691, 8.73], [8.721, 7.871, 13.232], [0.184, 12.511, 10.064], [5.398, 11.131, 5.82], [12.632, 9.154, 12.509], [1.444, 11.832, 1.521], [6.668, 6.759, 0.048], [2.813, 13.64, 12.292], [0.996, 3.33, 2.835], [11.155, 10.806, 1.666], [5.141, 0.624, 2.197], [2.343, 11.334, 12.987], [0.124, 4.481, 0.838], [2.715, 8.902, 3.519], [4.114, 9.652, 12.591], [4.261, 10.788, 3.668], [0.533, 9.788, 2.683], [6.681, 12.175, 12.449], [5.574, 8.503, 6.43], [11.731, 4.487, 5.04], [3.635, 4.746, 12.263], [2.161, 0.257, 9.879], [11.433, 5.069, 0.542], [4.127, 4.166, 0.865], [6.763, 7.388, 4.485], [1.305, 13.455, 4.606], [6.988, 13.076, 5.35], [13.252, 8.129, 1.102], [1.841, 0.266, 6.999], [0.669, 10.464, 11.378], [3.166, 2.349, 2.239], [5.353, 7.805, 10.231], [6.876, 12.52, 1.236], [6.043, 10.275, 2.066], [1.446, 6.585, 0.681], [10.317, 6.233, 12.358], [3.529, 7.193, 2.0], [1.887, 1.444, 0.295], [5.146, 6.653, 8.098]], "Se": [[6.118, 10.997, 9.145], [1.008, 2.387, 9.428], [12.956, 9.872, 4.718], [7.378, 0.38, 7.599], [4.352, 3.088, 10.357], [13.693, 5.794, 10.777], [8.957, 10.068, 4.971], [6.209, 1.336, 4.297], [12.902, 4.855, 7.153], [0.924, 5.397, 4.266], [11.291, 11.072, 12.922], [10.295, 3.002, 13.63], [13.6, 0.013, 1.086], [11.835, 13.666, 10.437], [13.103, 11.495, 7.774], [6.835, 4.916, 8.164], [10.753, 7.415, 8.941], [8.654, 4.471, 3.029], [9.273, 12.596, 2.063], [9.679, 11.201, 8.302], [3.495, 12.028, 7.151], [8.42, 9.413, 11.451], [3.011, 7.994, 5.8], [8.465, 13.212, 11.169], [7.843, 2.772, 11.026], [5.14, 0.377, 12.315], [1.79, 9.436, 9.526], [0.589, 3.003, 12.737], [10.968, 6.982, 4.568], [6.342, 3.09, 0.642], [4.55, 4.446, 4.851], [9.49, 4.469, 6.473], [3.815, 1.873, 6.915], [11.038, 0.853, 7.035], [11.389, 1.327, 3.619], [2.471, 5.359, 7.889], [11.102, 3.578, 9.831]], "Si": [[9.101, 12.277, 4.376], [11.281, 12.805, 8.423], [7.818, 9.104, 3.183], [7.909, 12.428, 9.114], [9.686, 4.019, 11.645], [2.776, 5.646, 5.586], [6.186, 10.052, 11.294], [5.646, 5.999, 11.753], [6.741, 5.017, 1.76], [13.172, 12.035, 5.356], [13.637, 1.159, 3.233], [5.106, 8.485, 0.716], [11.939, 7.273, 10.998], [11.138, 13.305, 5.121], [10.988, 5.226, 8.255], [3.134, 8.261, 10.924], [8.797, 5.996, 4.732], [5.218, 5.964, 3.232], [2.902, 3.201, 8.522], [6.409, 4.361, 10.3]]}}, "run_times": ["melt and quench on a learned NEP in LAMMPS, and an anneal on PET-MAD-S 1.6, 6 runs (100 atoms): 1,031 to 1,481 s each on 4 vCPUs (AMD EPYC, Intel Xeon).", "r²SCAN+rVV10 relaxation in VASP, 6 runs (100 atoms): 332 to 3,028 s each on 16 vCPUs (AMD EPYC, Intel Xeon).", "r²SCAN response to a field in VASP, 3 runs (100 atoms): 2,165 to 2,889 s each on 16 vCPUs (AMD EPYC).", "r²SCAN+rVV10 force constants in VASP, 3 runs (100 atoms): 484 to 1,434 s each on 16 vCPUs (AMD EPYC).", "r²SCAN+rVV10 elastic constants in VASP, 6 runs (100 atoms): 586 to 1,346 s each on 16 vCPUs (AMD EPYC, Intel Xeon).", "HSE06 levels in VASP, 4 runs (100 atoms): 99 to 224 s each on 16 vCPUs (AMD EPYC, Intel Xeon).", "r²SCAN optical spectrum in VASP, 4 runs (100 atoms): 426 to 622 s each on 16 vCPUs (AMD EPYC, Intel Xeon).", "r²SCAN response to a field in VASP, with no result: 55 s on 16 vCPUs (Intel Xeon)."]}